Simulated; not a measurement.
{"formula": "YbYSe3", "space_group": "Cmcm", "property": "Bader charges", "method": {"name": "r²SCAN+rVV10, with Bader's analysis of the density", "program": "our DFT code", "known_error": "In our tests on over 100 crystals, our DFT code's and VASP's mean charges of an element differed by 0.01 e in the median, and by about 0.3 e at most, in perchlorates, where our DFT code's match a calculation with all the electrons."}, "notes": ["A Bader charge is not an oxidation state: in a salt it's usually smaller, and in an alloy it also counts how the atoms share the space.", "Our own script averages the atoms' charges, and gives any maximum of the density on a bond between two like atoms of a non-metal or metalloid to those atoms.", "Electrons between the atoms, as in an electride, count as an atom's unless the density has a maximum there.", "The values leave out spin–orbit coupling.", "The remaining notes are on the crystal's structure and ground state.", "r²SCAN binds trivalent Yb too weakly, by about 0.6 eV for each Yb atom beyond its usual error, and divalent YbCl₂ by 0.4, in our tests against measurement. It also puts Yb's filled 4f levels too high, which narrows the gap of a compound of divalent Yb or closes it.", "r²SCAN+rVV10 can give a metal moments that are too large, or that the real one lacks, and can choose the wrong order."], "caution": "The crystal's structure or ground state is in some doubt; see the notes after the results.", "values": {"mean_charges_e": {"Yb": 1.74, "Y": 1.97, "Se": -1.23}, "mean_basin_volumes_Å3": {"Yb": 15.0, "Y": 15.4, "Se": 31.7}}, "structure": {"cell": {"a": 3.933, "b": 12.991, "c": 9.837}, "sites": [["Yb", "4a", 0, 0, 0], ["Y", "4c", 0, 0.2501, 0.25], ["Se", "4c", 0, 0.9063, 0.25], ["Se", "8f", 0, 0.3531, 0.5706]], "relaxed_in": "r²SCAN+rVV10", "starting_structure": "a guess, made by putting other elements into another crystal's structure, and relaxing or resizing it with learned potentials"}, "ground_state": {"method": "r²SCAN+rVV10", "program": "our DFT code", "energy_above_hull_meV_per_atom": 49, "magnetic_order": "antiferromagnetic"}, "notes_on_the_results": {"notes": ["The remaining notes are on the crystal's structure and ground state.", "With an open 4f shell on Yb, the crystal may really have a gap: in our tests r²SCAN left none in NaYbS₂, to which HSE06 gave 2.2 eV.", "Spin–orbit coupling takes the ground state's density of states at the Fermi level from 0.36 to 0.49 per eV per atom."]}, "run_times": {"this_property": ["Our DFT code, r²SCAN+rVV10 single point with Bader charges (20 atoms, 240 k-points, spin-polarised): 6.8 min on 16 vCPUs (Intel Xeon)."]}}